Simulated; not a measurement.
{"material": "amorphous SiO₂/largely crystalline HfO₂ with an oxide layer of 50% Li and 50% Lu", "family": "dipole layers between amorphous silica and largely crystalline hafnia", "design": {"dopant": "Li", "codopant": "Lu", "share": 50}, "added_cations_1e14_per_cm2": {"Li": 3.63, "Lu": 3.63}, "method": "Learned potentials made this structure. NEP89 quenched the two films, and PET-MAD relaxed them, and then, with every mass set to 25 u, melted the middle of the stack at 5000 K, held it at 3200 K for 4.5 ps, cooled it to 1400 K in 9 ps and then to 100 K, and relaxed it. r²SCAN at 500 eV (PAW, Γ point, dipole correction) then relaxed it for up to 12 steps, towards 0.12 eV/Å. Atoms tagged 0 stayed where the potentials put them, and those tagged 2 moved as one body. The undoped stacks' and crystalline oxides' values were calculated beforehand in the DFT code, with the same PAW files. A threshold shift is the vacuum step of a blank, which is the same stack with a layer of HfO₂, less this stack's.", "check_against_measurements": "This method missed its check: for six elements, differences between mean shifts were 0.32 V off, where 0.25 was allowed and predicting no change gives 0.44. That supports a large change's direction, and not its size. The other quantities are unchecked. No measured shift was compared for Li. No measured shift was compared for Lu.", "limits": "There is no silicon channel, gate metal or fixed charge, and the layer was put at the interface by hand. The potentials have no explicit long-range electrostatics. PET-MAD's energies favour large dipoles more than r²SCAN's do, so it probably exaggerates differences between layers. The slab's free faces can set its gap. The melt's height is fixed by an assumed volume for each oxide, which the added thickness mostly repeats.", "note": "This is one small glass. Its step scatters from glass to glass by 0.6 to 1.2 V, depending on the layer, so only the mean of many is a prediction. A state's shares are as the DFT code divides it among the atoms, and another division would give other shares.", "zero_of_the_shifts": "The blank only adds HfO₂ to HfO₂, which should shift nothing, yet its vacuum step lies 0.26 ± 0.05 V from that of the stack with no layer, for an unknown cause. So the zero of these shifts is unsure by about that much, and those from the blank were mostly more negative than the measured ones.", "threshold_shift_of_all_cells_V": {"mean": -0.632, "standard_error": 0.084, "cells": 128, "mean_from_the_stack_with_no_layer": -0.367}, "r2SCAN": {"vacuum_step_hafnia_less_silica_eV": -1.239, "slab_gap_eV": 3.758, "highest_filled_state_shares": {"O": 0.93, "Si": 0.03, "Hf": 0.02, "Lu": 0.02, "Li": 0.01}, "lowest_empty_state_shares": {"O": 0.39, "Si": 0.0, "Hf": 0.6, "Lu": 0.0, "Li": 0.0}, "threshold_shift_V": -0.616, "largest_force_left_eV_per_angstrom": 0.075, "dopants": {"Li": {"effective_coordination_number": 3.71, "oxygen_bond_angstrom": 1.99, "share_of_its_oxygens_on_Si": 0.6, "share_of_its_oxygens_on_Hf": 0.53}, "Lu": {"effective_coordination_number": 5.21, "oxygen_bond_angstrom": 2.237, "share_of_its_oxygens_on_Si": 0.82, "share_of_its_oxygens_on_Hf": 0.35}}, "Si_O_Si_bridges": 39, "oxygens_on_one_Si": 18, "O_O_bonds": 0}, "structure_from_the_learned_potentials": {"cell_angstrom": [10.5, 10.5, 28.0], "elements": "O O O O O O O O O O Si O O Si O Si O Si Si Si O O Si O Si Si O O O O O O O O O Si Si Si Si O O O O Si Si Si Si O O O O O O Si O Si Si Si O Si Si O O O Si O O O O O O O Hf O O Hf O O O Hf Hf O Hf O Hf Hf Hf Hf O Hf O O Hf O O O Hf Hf Hf O O O O O O O O O O O O Hf Hf O Hf Hf O O O Hf O O Hf O O O O O Hf O O O O O O Hf O O Hf O O O O Hf Lu Lu O Li O Lu Li O O O O O Lu Li O Li", "tags": "0000001010011001100101110011100000010111111100110101001010111010101111111112112222111122112121221122222111122212112212111111212121221221221122221111111111111111", "positions_angstrom": [[5.554, 1.892, 6.114], [6.562, 4.452, 5.605], [10.26, 9.547, 7.551], [0.335, 1.472, 8.67], [4.855, 10.169, 7.478], [3.696, 0.195, 5.137], [0.236, 4.574, 10.075], [0.95, 10.071, 5.224], [9.535, 0.408, 14.499], [6.982, 8.707, 7.579], [5.445, 3.518, 6.408], [10.08, 6.921, 17.06], [3.401, 9.8, 11.057], [2.313, 3.588, 6.041], [0.058, 5.784, 7.816], [4.184, 6.446, 9.453], [5.164, 2.408, 14.959], [0.138, 5.9, 6.202], [1.889, 1.726, 8.273], [2.76, 4.868, 14.645], [4.656, 7.613, 8.383], [0.311, 7.166, 10.075], [7.44, 4.502, 14.852], [8.0, 4.065, 9.794], [2.177, 0.62, 5.598], [10.296, 10.442, 8.88], [9.384, 3.451, 12.132], [10.141, 7.848, 12.633], [4.335, 8.551, 15.457], [8.821, 9.131, 5.52], [3.919, 3.954, 5.95], [5.776, 3.847, 7.998], [0.394, 7.495, 5.852], [2.238, 0.575, 7.206], [6.264, 9.827, 5.338], [3.692, 8.415, 11.857], [7.304, 8.705, 5.966], [2.018, 0.249, 10.784], [0.887, 5.857, 9.258], [8.093, 10.498, 16.869], [8.389, 8.427, 10.769], [5.6, 5.586, 9.6], [3.75, 6.152, 14.357], [8.295, 10.213, 15.232], [7.601, 5.665, 6.048], [6.919, 4.729, 8.802], [3.924, 7.751, 14.156], [3.858, 7.176, 10.867], [7.612, 5.646, 7.67], [2.591, 5.89, 9.094], [9.173, 5.46, 5.601], [4.995, 8.307, 12.914], [2.057, 3.175, 7.589], [10.387, 9.056, 6.008], [0.902, 9.873, 9.945], [5.102, 0.3, 5.994], [4.0, 2.168, 13.781], [5.566, 8.991, 8.344], [1.417, 0.706, 12.171], [9.604, 7.395, 11.205], [7.685, 9.855, 10.426], [7.103, 7.134, 5.511], [3.158, 3.591, 13.683], [1.957, 2.213, 5.175], [9.266, 4.437, 10.859], [1.336, 4.87, 5.691], [6.136, 9.568, 9.772], [3.243, 0.855, 14.319], [8.574, 8.566, 15.413], [8.871, 5.945, 11.322], [2.638, 1.381, 9.707], [7.213, 0.252, 11.682], [6.516, 0.414, 18.611], [10.085, 1.741, 17.307], [8.428, 6.935, 19.112], [1.339, 7.218, 21.33], [4.948, 4.545, 18.416], [10.127, 4.218, 17.032], [8.338, 5.853, 22.806], [10.089, 4.554, 22.435], [4.841, 1.969, 21.333], [4.841, 5.85, 22.802], [10.131, 5.56, 18.6], [5.254, 10.417, 17.077], [1.314, 2.856, 17.139], [8.535, 8.41, 17.54], [6.587, 9.802, 22.432], [6.592, 4.557, 22.433], [2.667, 8.218, 13.134], [4.64, 8.504, 17.56], [6.587, 8.33, 21.04], [6.698, 4.091, 13.519], [1.338, 1.968, 21.334], [1.526, 4.376, 18.635], [1.338, 8.658, 22.855], [8.337, 0.6, 22.81], [4.864, 3.22, 16.742], [9.857, 0.463, 18.816], [10.087, 9.804, 22.433], [3.09, 3.079, 21.049], [10.089, 3.08, 21.047], [8.336, 8.659, 22.852], [4.842, 3.41, 22.86], [1.076, 8.677, 15.363], [1.297, 6.9, 19.139], [4.826, 6.963, 19.188], [8.272, 1.797, 19.183], [4.835, 0.6, 22.805], [10.089, 8.329, 21.043], [3.089, 8.331, 21.043], [4.966, 1.805, 19.299], [8.338, 7.218, 21.328], [3.37, 0.605, 18.766], [3.109, 6.959, 17.244], [4.838, 7.218, 21.328], [3.09, 4.554, 22.435], [1.365, 1.419, 19.089], [1.34, 5.849, 22.804], [8.105, 4.486, 18.62], [6.587, 5.943, 18.556], [8.284, 3.018, 15.195], [3.246, 2.06, 17.308], [3.115, 5.628, 18.719], [0.995, 2.392, 15.202], [8.34, 3.411, 22.86], [2.725, 9.503, 17.771], [10.086, 5.801, 20.848], [8.765, 5.45, 14.642], [8.339, 1.967, 21.335], [4.909, 9.659, 19.276], [1.338, 3.407, 22.863], [3.081, 0.552, 20.849], [6.577, 4.739, 16.255], [3.089, 5.803, 20.849], [10.084, 0.551, 20.85], [1.387, 8.12, 17.22], [4.838, 8.658, 22.856], [6.586, 0.552, 20.849], [8.456, 2.959, 17.283], [8.127, 9.663, 19.115], [1.336, 0.599, 22.807], [6.59, 5.802, 20.845], [6.592, 3.08, 21.046], [3.087, 9.805, 22.433], [1.18, 0.252, 14.222], [10.185, 3.718, 14.143], [6.578, 7.601, 17.377], [5.109, 0.61, 11.057], [10.429, 9.283, 17.996], [10.141, 7.178, 14.574], [6.648, 9.36, 13.031], [8.767, 0.073, 9.44], [3.045, 4.351, 16.202], [6.91, 0.08, 14.456], [4.941, 1.823, 12.495], [6.521, 2.3, 17.451], [6.95, 1.955, 13.253], [4.923, 0.03, 15.245], [1.19, 5.308, 14.436], [6.296, 3.202, 19.187]]}, "structure_after_r2SCAN": {"cell_angstrom": [10.5, 10.5, 28.0], "elements": "O O O O O O O O O O Si O O Si O Si O Si Si Si O O Si O Si Si O O O O O O O O O Si Si Si Si O O O O Si Si Si Si O O O O O O Si O Si Si Si O Si Si O O O Si O O O O O O O Hf O O Hf O O O Hf Hf O Hf O Hf Hf Hf Hf O Hf O O Hf O O O Hf Hf Hf O O O O O O O O O O O O Hf Hf O Hf Hf O O O Hf O O Hf O O O O O Hf O O O O O O Hf O O Hf O O O O Hf Lu Lu O Li O Lu Li O O O O O Lu Li O Li", "tags": "0000001010011001100101110011100000010111111100110101001010111010101111111112112222111122112121221122222111122212112212111111212121221221221122221111111111111111", "positions_angstrom": [[5.554, 1.892, 6.114], [6.562, 4.452, 5.605], [10.26, 9.547, 7.551], [0.335, 1.472, 8.67], [4.855, 10.169, 7.478], [3.696, 0.195, 5.137], [0.299, 4.517, 10.025], [0.95, 10.071, 5.224], [9.861, 0.562, 14.308], [6.982, 8.707, 7.579], [5.445, 3.518, 6.408], [10.443, 6.977, 16.792], [3.486, 9.806, 10.891], [2.313, 3.588, 6.041], [0.058, 5.784, 7.816], [4.199, 6.412, 9.416], [5.507, 2.498, 14.697], [0.138, 5.9, 6.202], [1.889, 1.726, 8.273], [3.09, 4.944, 14.406], [4.656, 7.613, 8.383], [0.41, 7.129, 10.004], [7.76, 4.626, 14.608], [8.022, 4.056, 9.77], [2.177, 0.62, 5.598], [10.296, 10.442, 8.88], [9.423, 3.354, 12.026], [10.272, 7.925, 12.467], [4.743, 8.643, 15.216], [8.821, 9.131, 5.52], [3.919, 3.954, 5.95], [5.776, 3.847, 7.998], [0.394, 7.495, 5.852], [2.238, 0.575, 7.206], [6.264, 9.827, 5.338], [3.818, 8.449, 11.708], [7.304, 8.705, 5.966], [2.095, 0.246, 10.69], [0.948, 5.805, 9.211], [8.448, 10.593, 16.655], [8.454, 8.354, 10.612], [5.628, 5.585, 9.595], [4.076, 6.232, 14.136], [8.632, 10.324, 15.01], [7.601, 5.665, 6.048], [6.919, 4.729, 8.802], [4.232, 7.83, 13.961], [3.828, 7.134, 10.817], [7.612, 5.646, 7.67], [2.638, 5.82, 9.026], [9.173, 5.46, 5.601], [5.206, 8.37, 12.648], [2.057, 3.175, 7.589], [10.387, 9.056, 6.008], [0.931, 9.875, 9.916], [5.102, 0.3, 5.994], [4.352, 2.276, 13.511], [5.566, 8.991, 8.344], [1.557, 0.752, 12.078], [9.692, 7.376, 11.096], [7.741, 9.79, 10.349], [7.103, 7.134, 5.511], [3.495, 3.69, 13.428], [1.957, 2.213, 5.175], [9.322, 4.402, 10.79], [1.336, 4.87, 5.691], [6.159, 9.547, 9.767], [3.606, 0.942, 14.024], [8.925, 8.681, 15.18], [9.001, 5.911, 11.292], [2.686, 1.408, 9.66], [7.369, 0.208, 11.604], [6.89, 0.492, 18.345], [10.456, 1.798, 17.04], [8.8, 6.994, 18.836], [1.72, 7.278, 21.046], [5.311, 4.615, 18.167], [10.496, 4.272, 16.76], [8.719, 5.913, 22.522], [10.47, 4.613, 22.151], [5.222, 2.029, 21.05], [5.222, 5.91, 22.519], [10.492, 5.622, 18.323], [5.561, 10.532, 16.849], [1.69, 2.916, 16.926], [8.898, 8.485, 17.296], [6.968, 9.862, 22.148], [6.972, 4.617, 22.149], [2.894, 8.316, 13.063], [5.008, 8.573, 17.308], [6.968, 8.389, 20.757], [6.984, 4.246, 13.292], [1.719, 2.027, 21.051], [1.886, 4.455, 18.378], [1.718, 8.718, 22.572], [8.718, 0.66, 22.526], [5.234, 3.309, 16.472], [10.221, 0.524, 18.543], [10.468, 9.864, 22.15], [3.471, 3.139, 20.765], [10.47, 3.139, 20.763], [8.717, 8.719, 22.569], [5.223, 3.47, 22.576], [1.394, 8.764, 15.172], [1.668, 6.964, 18.864], [5.19, 7.033, 18.91], [8.645, 1.87, 18.91], [5.216, 0.66, 22.521], [10.47, 8.389, 20.759], [3.47, 8.39, 20.759], [5.348, 1.883, 19.025], [8.719, 7.277, 21.044], [3.766, 0.675, 18.471], [3.486, 7.034, 16.976], [5.219, 7.278, 21.045], [3.471, 4.613, 22.152], [1.747, 1.5, 18.802], [1.72, 5.909, 22.52], [8.466, 4.555, 18.338], [6.95, 6.008, 18.26], [8.582, 3.122, 14.952], [3.624, 2.145, 17.04], [3.494, 5.689, 18.438], [1.385, 2.458, 14.982], [8.72, 3.47, 22.576], [3.086, 9.572, 17.51], [10.467, 5.861, 20.564], [9.115, 5.526, 14.424], [8.72, 2.027, 21.051], [5.294, 9.72, 19.018], [1.719, 3.467, 22.579], [3.462, 0.612, 20.565], [6.896, 4.873, 16.012], [3.47, 5.862, 20.565], [10.465, 0.611, 20.566], [1.755, 8.181, 17.003], [5.219, 8.718, 22.572], [6.967, 0.612, 20.565], [8.828, 3.014, 17.022], [8.5, 9.728, 18.869], [1.717, 0.659, 22.524], [6.971, 5.862, 20.562], [6.972, 3.14, 20.762], [3.468, 9.865, 22.15], [1.525, 0.328, 14.112], [10.512, 3.727, 13.952], [6.948, 7.691, 17.124], [5.292, 0.607, 10.96], [10.792, 9.338, 17.762], [10.489, 7.231, 14.381], [6.836, 9.426, 12.953], [8.759, 0.075, 9.364], [3.394, 4.438, 15.96], [7.238, 0.203, 14.275], [5.286, 1.977, 12.222], [6.888, 2.388, 17.172], [7.322, 2.095, 12.993], [5.288, 0.163, 15.011], [1.516, 5.363, 14.192], [6.678, 3.287, 18.915]]}, "run_times": ["melt and quench of 2 cells with the learned potential PET-MAD, 64 runs (160 atoms): 1,886 to 5,383 s each on 4 vCPUs (AMD EPYC, Intel Xeon).", "r²SCAN relaxation, 128 runs (160 atoms): 102 to 1,441 s each on 16 vCPUs (AMD EPYC, Intel Xeon).", "HSE06 single point, 4 runs (160 atoms): 375 to 519 s each on 16 vCPUs (AMD EPYC)."]}